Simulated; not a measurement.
{"step": "SiH2Br2* → SiH2Br* + Br*", "face": "TaSi₂(10-12)", "about": "Part of a network of reactions for the thermal atomic layer deposition of TaSi2 on itself. The slab was cut from the crystal at rev-vdW-DF2's lattice (a = 4.800, c = 6.586 Å), and is 7.6 Å thick, with its lowest 52% of atoms held and Si outermost. In rev-vdW-DF2 it had the lowest surface energy of 24 endings of 6 low-index faces that aren't polar, each in its smallest cell, at chemical potentials midway between those of the film's equilibria with its two neighbouring solids. In rev-vdW-DF2's tests of this slab with Cl, CO and an adatom, a finer k-mesh than the energies' moved an energy of adsorption by up to 0.009 eV (0.6%), a wider cell (where the site was the same) by 0.01 eV (0.7%), and more held layers by 0.06 eV (3.8%), where the percentages are of those energies' mean size.", "method": "Plane-wave PAW DFT in our DFT code. rev-vdW-DF2 made the structures and vibrations, from starts that learned potentials proposed, and r²SCAN+rVV10, optB88-vdW and RPBE are single points on those structures. optB88-vdW is close kin to rev-vdW-DF2, so their agreement shows little, and RPBE has no dispersion, so it binds large fragments too weakly. A star marks what is adsorbed. Each fragment is alone in its cell on a clean face, where a film that grows is crowded and rough. Energies are electronic, with no zero-point energy unless they say so. The slab is Ta27Si60, with its lowest 45 atoms held, in a cell of 1.53 nm² by 25 Å, with a dipole correction. Its k-mesh is 2×2 shifted for structures and 3×3 shifted for energies, which are extrapolated from a Gaussian smearing of 0.2 eV. Each energy had a search for lower electronic states. rev-vdW-DF2's also tested for a magnet, and the other methods have spin only where it found one. Wavenumbers are with the slab held still, so by the reduced mass the stretch of a bond to one of its atoms is too low, by up to about half where that atom is much the lighter. Reactants and products are each at their lowest found, and apart, from runs that aren't among those timed here. For a metal complex that any cycle doses, a whole silane, H2, O2, O3 and N2O, that is only among the forms in which it lands from the gas. Free molecules and solids were relaxed in rev-vdW-DF2 too, in cells and meshes of their own, and each method has one cutoff for them and the slab. Atoms count as bonded within 1.22 times the sum of their covalent radii plus 0.1 Å, and hollows of different stacking aren't told apart.", "search": "The learned potential PET-MAD began 18 scans and 40 guesses with the bonds half made, and refined the lowest, which it also tried at 24 other places. Another learned potential climbed from 32 copies of the lowest tops. DFT tried 3 of the lowest paths, and a lower one may exist. Moves between sites and conformers are taken to be faster than the step. One calculator jumped between all these structures, which is the likely cause of any warning on its trajectory's energy.", "known_errors": ["Against 15 barriers of small molecules on Ru, Rh, Ir and NiAl, derived from measurements (three are those of functionals that match molecular beams, one of them RPBE), the mean absolute error was 0.41 eV (46% of the mean size) in rev-vdW-DF2, 0.50 (55%) in r²SCAN+rVV10, 0.35 (39%) in optB88-vdW and 0.16 (18%) in RPBE. On average rev-vdW-DF2 put the 7 from the gas 0.56 eV (77%) too low, the 5 splittings on the surface 0.29 eV (31%) too low and the 3 recombinations 0.28 eV (22%) too high. In rev-vdW-DF2, 29 differences between them of over 0.2 eV (0.87 on average) were 58% off, and 86% had the right sign. So rev-vdW-DF2 missed our pass mark (0.2 eV and 25%, with differences under 50% off and 85% right in sign). RPBE met it. Trends between faces are barely tested. No measured case had a halogen, a precursor or a large ligand, or was on Mo or a silicide.", "A random 162 steps were searched again on PET-MAD alone, about three times as hard and from another seed. In rev-vdW-DF2 its top was over 0.1 eV lower (about 14% of a typical barrier) in 24, and that much higher in 11. Only 10 of the lower ones were converged saddles that lead to the products, and those were at most 0.5 eV lower.", "As a test of the program alone, VASP made r²SCAN+rVV10 single points on the same structures for 1099 steps of smaller fragments without spin. Its barriers differed from our DFT code's by a mean 0.004 eV (0.6% of their mean size), and by at most 0.03."], "outcome": "The top is a saddle that was converged on DFT's forces, with a negative curvature along its mode. DFT relaxations from its two sides gave the structures before and after it. Those could stop at 0.05 eV/Å, so either may be a shelf and no true minimum.", "top_above_the_reactants_eV": {"r²SCAN+rVV10": 0.15, "optB88-vdW": 0.21, "RPBE": 0.17}, "top_above_the_free_molecule_eV": {"r²SCAN+rVV10": -0.85, "optB88-vdW": -0.62, "RPBE": 0.15, "signs": "differ, but only by RPBE's"}, "reaction_energy_eV": {"rev-vdW-DF2": -0.79, "r²SCAN+rVV10": -0.91, "optB88-vdW": -0.72, "RPBE": -0.66, "range": "0.25 eV, 32% of their mean size (0.19 eV without RPBE)", "signs": "agree"}, "rates": {"about": "By transition-state theory, at kT/h over the highest in free energy of the top and the two sides, with no tunnelling, diffusion or count of equivalent paths. Where two fragments meet, a constant is per site, and is to be multiplied by both coverages. The adsorbate's atoms vibrate harmonically on a rigid slab, with imaginary modes and those under 50 cm⁻¹ raised to that, which understates the entropy of what is loosely bound.", "°C": [200, 300, 400], "forward": {"rev-vdW-DF2_zero_point_change_to_the_top_eV": -0.02, "rev-vdW-DF2_prefactor_over_the_top_at_300_°C_per_s": "3.4e+12", "log10_rate_constant_per_s": {"rev-vdW-DF2": [10.8, 11.2, 11.4], "r²SCAN+rVV10": [11.1, 11.4, 11.6], "optB88-vdW": [10.5, 10.8, 11.1], "RPBE": [10.9, 11.2, 11.4], "range": [0.6, 0.6, 0.5], "range_without_RPBE": [0.6, 0.6, 0.5]}}, "backward": {"rev-vdW-DF2_zero_point_change_to_the_top_eV": -0.02, "rev-vdW-DF2_prefactor_over_the_top_at_300_°C_per_s": "6.3e+12", "log10_rate_constant_per_s": {"rev-vdW-DF2": [2.7, 4.5, 5.7], "r²SCAN+rVV10": [1.7, 3.6, 5.0], "optB88-vdW": [3.0, 4.8, 6.0], "RPBE": [4.1, 5.7, 6.8], "range": [2.4, 2.1, 1.8], "range_without_RPBE": [1.3, 1.2, 1.0]}}, "from_the_gas": {"about": "Of an ideal gas that is trapped at every collision, and then either leaves or takes this step, on 15 sites a nm².", "collisions_per_site_and_s_at_10_Pa": [5900.0, 5300.0, 4900.0], "log10_chance_per_collision": {"rev-vdW-DF2": [0.0, 0.0, 0.0], "r²SCAN+rVV10": [0.0, 0.0, 0.0], "optB88-vdW": [0.0, 0.0, -0.2], "RPBE": [-6.2, -5.8, -5.5], "range": [6.2, 5.8, 5.5], "range_without_RPBE": [0.0, 0.0, 0.2]}}}, "in_rev-vdW-DF2": {"apart": {"SiH2Br2*": "Si to 1 Si and 2 Ta; H to 1 Ta (×2)", "Br*": "Br to 1 Si and 1 Ta", "SiH2Br*": "Si to 2 Si and 2 Ta; H to 1 Ta (×2)"}, "along_the_path": {"before": {"eV_against_the_top_on_the_structures_mesh": -0.16, "parting_Br1–Si2_Å": 2.31, "bonded": "Si to 1 Si and 2 Ta; H to 1 Ta (×2)"}, "top": {"eV_against_the_top_on_the_structures_mesh": 0.0, "parting_Br1–Si2_Å": 2.77, "bonded": "Br to 1 Si; Si to 1 Si and 2 Ta; H to 1 Ta (×2)"}, "after": {"eV_against_the_top_on_the_structures_mesh": -0.76, "parting_Br1–Si2_Å": 4.36, "bonded": "Br to 1 Si and 1 Ta; Si to 2 Si and 2 Ta; H to 1 Ta (×2)"}}, "at_the_top": {"bonds_to_the_slab_Å": {"Br1–Si(s)": [2.42], "Si2–Ta(s)": [2.57, 2.57], "Si2–Si(s)": [2.75], "H3–Ta(s)": [1.91], "H4–Ta(s)": [1.9]}, "own_bonds_Å": {"Br1–Si2": 2.77, "Si2–H3": 1.7, "Si2–H4": 1.74, "Si2–Br5": 2.23}, "bader_charge_e": -0.9, "bader_charges_e": {"Br1": -0.55, "Si2": 1.3, "H3": -0.54, "H4": -0.49, "Br5": -0.62}, "work_function_eV": {"clean": 4.94, "with_it": 4.9}, "d_band_centre_of_the_bonded_atoms_when_clean_eV": 0.62, "largest_move_of_a_slab_atom_Å": 0.15, "wavenumbers_cm-1": "106i 45 52 55 95 142 161 208 465 587 609 841 1054 1446 1457", "structure_Å": "Br1 0.00 0.00 2.39; Si2 -2.06 -1.30 1.07; H3 -0.79 -2.43 1.21; H4 -2.39 0.39 0.79; Br5 -3.18 -1.63 2.97; Si(s) 0.27 -0.31 0.00; Ta(s) -2.19 0.10 -1.09; Ta(s) -0.83 -2.74 -0.68"}}, "doubts": ["Some of these results are doubtful; see the notes after them."], "notes_on_the_results": {"doubts": ["On PET-MAD the molecule broke as it landed in 13 of 112 tries, so it probably also has a faster way to split than this one."]}, "run_times": ["a search for a fragment's poses with the learned potential PET-MAD (92 atoms): 962 s on 16 vCPUs (AMD EPYC).", "a search for a step's saddles with the learned potential PET-MAD (92 atoms): 558 s on 16 vCPUs (AMD EPYC).", "rev-vdW-DF2 search for a saddle and its ends in our DFT code, with the learned potential PET-MAD choosing the steps (92 atoms): 4,799 s on 16 vCPUs (AMD EPYC).", "rev-vdW-DF2 relaxation of a slab in our DFT code (87 atoms): 36 s on 16 vCPUs (AMD EPYC).", "rev-vdW-DF2 single point on a slab in our DFT code, with a search for lower electronic states, 3 runs (87 to 92 atoms): 24 to 366 s each on 16 vCPUs (AMD EPYC).", "r²SCAN+rVV10 single point on a slab in our DFT code, with a search for lower electronic states, 2 runs (87 to 92 atoms): 135 to 303 s each on 16 vCPUs (AMD EPYC).", "optB88-vdW single point on a slab in our DFT code, with a search for lower electronic states, 2 runs (87 to 92 atoms): 43 to 76 s each on 16 vCPUs (AMD EPYC).", "RPBE single point on a slab in our DFT code, with a search for lower electronic states, 2 runs (87 to 92 atoms): 48 to 82 s each on 16 vCPUs (AMD EPYC).", "searches for saddles and their ends with a learned potential, and not DFT (92 atoms): 24 s on one shared H100.", "rev-vdW-DF2 force constants of an adsorbate by finite differences in our DFT code (92 atoms): 647 s on 16 vCPUs (AMD EPYC)."]}